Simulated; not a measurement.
{"formula": "Na3Si17", "space_group": "Fd-3m", "property": "sound speeds, the Debye temperature, and rough estimates of the thermal conductivity", "method": {"name": "Christoffel's equation for sound, starting from the crystal as relaxed in r²SCAN+D3", "program": "dft", "in_general": "The elastic constants, from strained cells in the ground state's own method, give the speeds and the Debye temperature. Cahill's model gives the conductivity of a glass, and Slack's formula a rough one for the crystal, with no scattering calculated and the anharmonicity guessed from Poisson's ratio. In our test on 51 measured crystals, with r²SCAN's elastic constants, Slack's was typically off by a factor of 2.6, either way. The ground state's own program gives the stresses. Our own scripts fit the elastic constants to them, and apply the published formulas."}, "caution": "Some of these results are doubtful; see the notes after them.", "values": {"longitudinal_sound_speed_of_a_polycrystal_in_km/s": null, "shear_sound_speed_of_a_polycrystal_in_km/s": null, "Debye_mean_of_the_sound_speeds_in_km/s": null, "highest_sound_speed_in_any_direction_in_km/s": null, "lowest_sound_speed_in_any_direction_in_km/s": null, "acoustic_impedance_of_a_polycrystal_in_MRayl": null, "Debye_temperature_from_the_elastic_constants_in_K": null, "least_lattice_thermal_conductivity_at_300_K_by_Cahill's_model_in_W/(m_K)": null, "lattice_thermal_conductivity_at_300_K_by_Slack's_formula_in_W/(m_K)": null}, "structure": {"origin_choice": 2, "cell": {"a": 14.647}, "sites": [["Na", "8a", 0.125, 0.125, 0.125], ["Na", "16d", 0.5, 0.5, 0.5], ["Si", "8b", 0.375, 0.375, 0.375], ["Si", "32e", 0.282, 0.282, 0.282], ["Si", "96g", 0.0674, 0.0674, 0.8713]], "relaxed_in": "r²SCAN+D3", "starting_structure": "a measured one from the Crystallography Open Database"}, "notes_on_the_results": {"notes": ["Sound, from the elastic constants by the DFT code's r²SCAN+D3: there are no speeds to give.", "Stiffness: a strain of about 2% moves atoms by up to 0.50 Å, too far for the stresses to be taken as linear in it, so there are no reliable elastic constants. The crystal is very soft along that motion, or unstable. Atoms of the site Na1 move furthest, one of them roughly along b, under the strain ε₂ = +2%, ε₅ = −3%.", "A linear fit to the stresses all the same gives, in GPa, C₁₁ = 150, C₁₂ = 50.9, C₄₄ = 49.2 (atoms relaxed under strains of about 2%). Hill's mean of those gives a bulk modulus of 83.8 GPa and a shear modulus of 49.3 GPa. These numbers may be far off, and don't count as results."]}, "run_times": {"this_calculation": ["r²SCAN+D3 relaxation in a fixed cell for the elastic constants, 2 runs (40 atoms, 7×7×7 k-mesh): 4.6 min (7 steps) and 5.0 min (11 steps) on 16 vCPUs."]}}